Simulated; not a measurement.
{"step": "CH2CHCH(CH2)O* → CH2CH(O)CHCH* + H*", "face": "Ir(111)", "about": "Part of a network of reactions for the thermal atomic layer deposition of Ir on itself. The slab was cut from the crystal at rev-vdW-DF2's lattice (a = 3.859 Å), and is 11.1 Å thick, with its lowest 67% of atoms held. In rev-vdW-DF2's tests of this slab with Cl, CO and an adatom, a finer k-mesh than the energies' moved an energy of adsorption by up to 0.02 eV (1.0%), a wider cell (where the site was the same) by 0.05 eV (2.3%), and more held layers by 0.06 eV (2.9%), where the percentages are of those energies' mean size.", "method": "Plane-wave PAW DFT in our DFT code. rev-vdW-DF2 made the structures and vibrations, from starts that learned potentials proposed, and r²SCAN+rVV10, optB88-vdW and RPBE are single points on those structures. optB88-vdW is close kin to rev-vdW-DF2, so their agreement shows little, and RPBE has no dispersion, so it binds large fragments too weakly. A star marks what is adsorbed. Each fragment is alone in its cell on a clean face, where a film that grows is crowded and rough. Energies are electronic, with no zero-point energy unless they say so. The slab is Ir96, with its lowest 64 atoms held, in a cell of 1.03 nm² by 27.5 Å, with a dipole correction. Its k-mesh is 2×2 shifted for structures and 3×3 shifted for energies, which are extrapolated from a Gaussian smearing of 0.2 eV. Each energy had a search for lower electronic states. rev-vdW-DF2's also tested for a magnet, and the other methods have spin only where it found one. Wavenumbers are with the slab held still, so by the reduced mass the stretch of a bond to one of its atoms is too low, by up to about half where that atom is much the lighter. Reactants and products are each at their lowest found, and apart, from runs that aren't among those timed here. Atoms count as bonded within 1.22 times the sum of their covalent radii plus 0.1 Å, and hollows of different stacking aren't told apart.", "search": "The learned potential PET-MAD began 18 scans and 40 guesses with the bonds half made, and refined the lowest, which it also tried at 24 other places. Another learned potential climbed from 32 copies of the lowest tops. DFT tried 2 of the lowest paths, and a lower one may exist. Moves between sites and conformers are taken to be faster than the step. One calculator jumped between all these structures, which is the likely cause of any warning on its trajectory's energy.", "known_errors": ["Against 15 barriers of small molecules on Ru, Rh, Ir and NiAl, derived from measurements (three are those of functionals that match molecular beams, one of them RPBE), the mean absolute error was 0.41 eV (46% of the mean size) in rev-vdW-DF2, 0.50 (55%) in r²SCAN+rVV10, 0.35 (39%) in optB88-vdW and 0.16 (18%) in RPBE. On average rev-vdW-DF2 put the 7 from the gas 0.56 eV (77%) too low, the 5 splittings on the surface 0.29 eV (31%) too low and the 3 recombinations 0.28 eV (22%) too high. In rev-vdW-DF2, 29 differences between them of over 0.2 eV (0.87 on average) were 58% off, and 86% had the right sign. So rev-vdW-DF2 missed our pass mark (0.2 eV and 25%, with differences under 50% off and 85% right in sign). RPBE met it. Trends between faces are barely tested. No measured case had a halogen, a precursor or a large ligand, or was on Mo or a silicide.", "A random 162 steps were searched again on PET-MAD alone, about three times as hard and from another seed. In rev-vdW-DF2 its top was over 0.1 eV lower (about 14% of a typical barrier) in 24, and that much higher in 11. Only 10 of the lower ones were converged saddles that lead to the products, and those were at most 0.5 eV lower.", "As a test of the program alone, VASP made r²SCAN+rVV10 single points on the same structures for 1099 steps of smaller fragments without spin. Its barriers differed from our DFT code's by a mean 0.004 eV (0.6% of their mean size), and by at most 0.03."], "outcome": "The top is a saddle that was converged on DFT's forces, with a negative curvature along its mode. DFT relaxations from its two sides gave the structures before and after it. Those could stop at 0.05 eV/Å, so either may be a shelf and no true minimum.", "top_above_the_reactants_eV": {"rev-vdW-DF2": 0.57, "r²SCAN+rVV10": 0.53, "optB88-vdW": 0.66, "RPBE": 0.62, "range": "0.13 eV, 22% of their mean size (0.13 eV without RPBE)"}, "reaction_energy_eV": {"rev-vdW-DF2": 0.08, "r²SCAN+rVV10": -0.06, "optB88-vdW": 0.18, "RPBE": 0.13, "range": "0.24 eV, 213% of their mean size (0.24 eV without RPBE)", "signs": "differ"}, "rates": {"about": "By transition-state theory, at kT/h over the highest in free energy of the top and the two sides, with no tunnelling, diffusion or count of equivalent paths. Where two fragments meet, a constant is per site, and is to be multiplied by both coverages. The adsorbate's atoms vibrate harmonically on a rigid slab, with imaginary modes and those under 50 cm⁻¹ raised to that, which understates the entropy of what is loosely bound.", "°C": [200, 300, 400], "forward": {"rev-vdW-DF2_zero_point_change_to_the_top_eV": -0.15, "rev-vdW-DF2_prefactor_over_the_top_at_300_°C_per_s": "7.2e+12", "log10_rate_constant_per_s": {"rev-vdW-DF2": [8.4, 9.2, 9.8], "r²SCAN+rVV10": [8.8, 9.6, 10.1], "optB88-vdW": [7.4, 8.4, 9.1], "RPBE": [7.9, 8.8, 9.5], "range": [1.4, 1.2, 1.0], "range_without_RPBE": [1.4, 1.2, 1.0]}}, "backward": {"rev-vdW-DF2_zero_point_change_to_the_top_eV": -0.01, "rev-vdW-DF2_prefactor_over_the_top_at_300_°C_per_s": "4.3e+12", "log10_rate_constant_per_s": {"rev-vdW-DF2": [7.5, 8.4, 9.0], "r²SCAN+rVV10": [6.5, 7.5, 8.3], "optB88-vdW": [7.5, 8.4, 9.1], "RPBE": [7.6, 8.5, 9.1], "range": [1.1, 1.0, 0.8], "range_without_RPBE": [1.0, 0.9, 0.8]}}}, "in_rev-vdW-DF2": {"apart": {"CH2CHCH(CH2)O*": "C to 1 Ir (×3); O to 1 Ir", "CH2CH(O)CHCH*": "C to 2 Ir; C to 1 Ir (×2); O to 1 Ir", "H*": "H to 1 Ir"}, "along_the_path": {"before": {"eV_against_the_top_on_the_structures_mesh": -0.53, "parting_C1–H3_Å": 1.1, "bonded": "C to 1 Ir (×3); O to 1 Ir"}, "top": {"eV_against_the_top_on_the_structures_mesh": 0.0, "parting_C1–H3_Å": 1.53, "bonded": "C to 2 Ir; H to 1 Ir; C to 1 Ir (×2); O to 1 Ir"}, "after": {"eV_against_the_top_on_the_structures_mesh": -0.35, "parting_C1–H3_Å": 2.42, "bonded": "C to 2 Ir; H to 1 Ir; C to 1 Ir (×2); O to 1 Ir"}}, "at_the_top": {"bonds_to_the_slab_Å": {"C1–Ir(s)": [2.09, 2.28], "H3–Ir(s)": [1.66], "C4–Ir(s)": [2.09], "C8–Ir(s)": [2.14], "O11–Ir(s)": [1.97]}, "own_bonds_Å": {"C1–C4": 1.5, "C4–C6": 1.55, "C6–C8": 1.54, "C6–O11": 1.41}, "bader_charge_e": -0.63, "bader_charges_e": {"C1": -0.2, "C4": -0.1, "C6": 0.54, "C8": -0.12, "O11": -0.91}, "work_function_eV": {"clean": 5.75, "with_it": 5.06}, "d_band_centre_of_the_bonded_atoms_when_clean_eV": -2.13, "largest_move_of_a_slab_atom_Å": 0.17, "wavenumbers_cm-1": "774i 156 165 221 331 377 434 477 492 549 559 581 706 721 833 874 901 943 992 1012 1075 1090 1106 1205 1220 1270 1376 1924 2813 2929 2934 2938 2995", "structure_Å": "C1 0.00 0.00 1.76; H2 0.50 0.52 2.59; H3 1.11 -1.05 1.83; C4 -1.25 -0.79 1.99; H5 -1.07 -1.72 2.56; C6 -2.55 -0.12 2.52; H7 -2.46 0.00 3.63; C8 -3.77 -1.01 2.22; H9 -3.62 -2.02 2.61; H10 -4.66 -0.57 2.71; O11 -2.73 1.17 2.02; Ir(s) 1.19 -1.13 0.17; Ir(s) -0.15 1.24 0.09; Ir(s) -1.55 -1.19 -0.03; Ir(s) -4.25 -1.14 0.14; Ir(s) -2.91 1.28 0.06"}}, "run_times": ["a search for a fragment's poses with the learned potential PET-MAD (107 atoms): 729 s on 16 vCPUs (Intel Xeon).", "a search for a step's saddles with the learned potential PET-MAD (107 atoms): 1,726 s on 16 vCPUs (Intel Xeon).", "rev-vdW-DF2 search for a saddle and its ends in our DFT code, with the learned potential PET-MAD choosing the steps (107 atoms): 753 s on 16 vCPUs (AMD EPYC).", "rev-vdW-DF2 relaxation of a slab in our DFT code (96 atoms): 58 s on 16 vCPUs (AMD EPYC).", "rev-vdW-DF2 single point on a slab in our DFT code, with a search for lower electronic states, 3 runs (96 to 107 atoms): 30 to 712 s each on 16 vCPUs (AMD EPYC).", "r²SCAN+rVV10 single point on a slab in our DFT code, with a search for lower electronic states, 2 runs (96 to 107 atoms): 206 to 853 s each on 16 vCPUs (AMD EPYC, Intel Xeon).", "optB88-vdW single point on a slab in our DFT code, with a search for lower electronic states, 2 runs (96 to 107 atoms): 52 to 85 s each on 16 vCPUs (AMD EPYC).", "RPBE single point on a slab in our DFT code, with a search for lower electronic states, 2 runs (96 to 107 atoms): 39 to 243 s each on 16 vCPUs (AMD EPYC, Intel Xeon).", "searches for saddles and their ends with a learned potential, and not DFT (107 atoms): 12 s on one shared H100.", "rev-vdW-DF2 force constants of an adsorbate by finite differences in our DFT code, 2 runs (107 atoms): 1,141 to 4,207 s each on 16 vCPUs (Intel Xeon)."]}